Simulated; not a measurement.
{"fragment": "SiCl4", "formula": "SiCl4", "covered_by": "CH2CHCH2*, 4 in the cell, or 2.5 a nm²", "face": "IrSi(011)", "about": "Part of a network of reactions for the thermal atomic layer deposition of IrSi on itself. The slab was cut from the crystal at rev-vdW-DF2's lattice (a = 5.556, b = 3.295, c = 6.265 Å), and is 7.4 Å thick, with its lowest 50% of atoms held and Si outermost. In rev-vdW-DF2 it had the lowest surface energy, by only 1 to 3%, of 38 endings of 9 low-index faces that aren't polar, each in its smallest cell, at chemical potentials midway between those of the film's equilibria with its two neighbouring solids. In rev-vdW-DF2's tests of this slab with Cl, CO and an adatom, a finer k-mesh than the energies' moved an energy of adsorption by up to 0.03 eV (1.6%), and more held layers by 0.07 eV (4.1%), where the percentages are of those energies' mean size.", "method": "Plane-wave PAW DFT in our DFT code. rev-vdW-DF2 made the structures and vibrations, from starts that learned potentials proposed, and r²SCAN+rVV10, optB88-vdW and RPBE are single points on those structures. optB88-vdW is close kin to rev-vdW-DF2, so their agreement shows little. RPBE has no dispersion, so it binds large fragments too weakly, to the slab and to each other. A star marks what is adsorbed. Energies are electronic, with no zero-point energy unless they say so. PET-MAD ran with D3 dispersion. The slab is Ir48Si48, with its lowest 48 atoms held, in a cell of 1.57 nm² by 27.5 Å, with a dipole correction. Its k-mesh is 2×2 shifted for structures and 2×2 shifted for energies, which are extrapolated from a Gaussian smearing of 0.2 eV. Each energy had a search for lower electronic states. rev-vdW-DF2's also tested for a magnet, and the other methods have spin only where it found one. In a bond or a structure the slab's atoms are marked (s) and the layer's (l), and z is from the slab's highest atom under the layer alone. Atoms count as bonded within 1.22 times the sum of their covalent radii plus 0.1 Å, and hollows of different stacking aren't told apart. Wavenumbers are with the slab held still, so by the reduced mass the stretch of a bond to one of its atoms is too low, by up to about half where that atom is much the lighter. The layer is held still too, so the stretch of a heavy atom's bond to one of its light atoms can be several times too low. The layer's copies are spectators, and whatever the equation names is added to them. Every structure has that same count, which stay whole on the slab but are arranged anew, and its energy is taken against the layer alone, as its own search arranged it, which needn't be the lowest way. What is added can squeeze the spectators into the rest of a small cell, which can cost more than on a wide face at this coverage. Only a metal atom that is added, bare or in a complex, may bond to spectators, and not if one of its ligands is their like. Any other bond to one counts as another species, and so as another step. Whether such a layer would form, or last at a process's temperature, isn't tested here.", "the_layer_alone_in_rev-vdW-DF2": {"copies_by_their_bonds": {"C to 1 Ir; C to 1 Si (×2)": 4}}, "known_errors": ["Against 9 binding energies of H, O and small molecules on Ru, Rh and Ir, derived from measurements, the mean absolute error was 0.33 eV (29% of the mean size) in rev-vdW-DF2, 0.49 (43%) in r²SCAN+rVV10, 0.33 (29%) in optB88-vdW and 0.29 (25%) in RPBE. In rev-vdW-DF2, all of them were too strong. RPBE's error is mostly that of NH₃ and two alkanes, which it binds too weakly or not at all. In rev-vdW-DF2, 7 differences between them of over 0.2 eV (0.61 on average) were 25% off, and 100% had the right sign. So rev-vdW-DF2 missed our pass mark (0.2 eV and 25%, with differences under 50% off and 85% right in sign). Trends between faces are barely tested. No measured case had a halogen, a precursor or a large ligand, or was on Mo or a compound.", "That check is of clean faces. Among spectators only two values were checked, water's binding among O on Ru and CO's barrier to burning among O on Rh (with 0.44 of a layer, against the measured 0.5), and the mean absolute error was 0.18 eV (20% of the mean size) in rev-vdW-DF2, 0.33 (37%) in r²SCAN+rVV10, 0.18 (21%) in optB88-vdW and 0.27 (30%) in RPBE. These are too few for a pass.", "A lower arrangement may exist. A fragment that is no step's reactant has seldom had such a start.", "Of 161 random states and tops on covered faces, a search twice as long from another seed found one lower by over 0.1 eV for 29 (18%), by 1.12 eV at most, and only a higher one for 25. It found one for 1 of the 2 that had none.", "In 14 random cases with no spin in the narrower cells, VASP's r²SCAN+rVV10 gave the saddles' heights over their two ends within 0.008 eV of this program's on average (1.0% of their mean size), and 0.04 eV at worst."], "search": "The learned potential PET-MAD relaxed 56 starts, and then 32 changes to the lowest. The starts brought the free molecule down onto the layer or into a hole in it, or took its poses from the clean face, so a lower form may lie behind a barrier. Another learned potential relaxed the lowest again. DFT relaxed 5 of the proposed structures.", "reaction": "SiCl4(g) → SiCl4*", "its_energy_eV": {"covered": {"rev-vdW-DF2": -0.39, "r²SCAN+rVV10": -0.43, "optB88-vdW": -0.54, "RPBE": 0.31, "range": "0.85 eV, 204% of their mean size (0.15 eV without RPBE)", "signs": "differ, but only by RPBE's"}, "clean": {"rev-vdW-DF2": -0.44, "r²SCAN+rVV10": -0.52, "optB88-vdW": -0.55, "RPBE": 0.28}}, "rise_from_the_clean_face_eV": {"rev-vdW-DF2": 0.04, "r²SCAN+rVV10": 0.09, "optB88-vdW": 0.01, "RPBE": 0.03, "range": "0.08 eV, of values near zero (0.08 eV without RPBE)", "signs": "too near zero to tell"}, "in_rev-vdW-DF2": {"bonded": "it lies clear of the slab", "bonded_on_the_clean_face": "no bond to the slab", "bonds_to_the_slab_Å": "none, and the nearest contact is 3.58 Å", "own_bonds_Å": {"Cl1–Si2": 2.04, "Si2–Cl3": 2.04, "Si2–Cl4": 2.04, "Si2–Cl5": 2.04}, "bader_charge_e": -0.03, "bader_charges_e": {"Cl1": -0.72, "Si2": 2.86, "Cl3": -0.73, "Cl4": -0.72, "Cl5": -0.72}, "work_function_eV": {"the_layer_alone": 4.29, "with_it": 4.32}, "wavenumbers_cm-1": "8 16 22 27 36 68 139 147 205 207 210 389 581 583 587", "to_the_nearest_spectators_Å": ["Cl3–H(l) 2.64", "Cl3–H(l) 3.03", "Cl3–C(l) 3.36"], "structure_Å": "Cl1 0.00 0.00 5.84; Si2 0.90 -1.29 4.55; Cl3 0.86 -0.52 2.67; Cl4 -0.09 -3.07 4.57; Cl5 2.83 -1.60 5.12; H(l) 3.32 0.20 2.03; H(l) 2.48 -3.03 2.18; C(l) -2.32 -1.02 1.71"}, "run_times": ["a search for a fragment's layers with the learned potential PET-MAD (208 atoms): 10,047 s on 16 vCPUs (AMD EPYC).", "anneals by molecular dynamics, and relaxations with a learned potential, and not DFT (128 atoms): 137 s on one shared H100.", "relaxations with a learned potential, and not DFT, 2 runs (128 to 133 atoms): 1 to 2 s each on one shared H100.", "rev-vdW-DF2 relaxation of a slab in our DFT code, 9 runs (128 to 133 atoms): 119 to 979 s each on 16 vCPUs (AMD EPYC, Intel Xeon).", "rev-vdW-DF2 single point on a slab in our DFT code, with a search for lower electronic states, 4 runs (128 to 133 atoms): 56 to 772 s each on 16 vCPUs (AMD EPYC, Intel Xeon).", "a search for a fragment's poses with the learned potential PET-MAD (101 atoms): 431 s on 16 vCPUs (AMD EPYC).", "a search for a fragment's poses among spectators with the learned potential PET-MAD (133 atoms): 506 s on 16 vCPUs (AMD EPYC).", "r²SCAN+rVV10 single point on a slab in our DFT code, with a search for lower electronic states, 2 runs (128 to 133 atoms): 262 to 270 s each on 16 vCPUs (AMD EPYC, Intel Xeon).", "optB88-vdW single point on a slab in our DFT code, with a search for lower electronic states, 2 runs (128 to 133 atoms): 45 to 56 s each on 16 vCPUs (AMD EPYC).", "RPBE single point on a slab in our DFT code, with a search for lower electronic states, 2 runs (128 to 133 atoms): 44 to 64 s each on 16 vCPUs (Intel Xeon).", "rev-vdW-DF2 force constants of an adsorbate by finite differences in our DFT code (133 atoms): 804 s on 16 vCPUs (AMD EPYC)."]}